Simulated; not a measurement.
{"formula": "Rb3Ta3O6(BO3)2", "space_group": "P-62m", "property": "orbital make-up of the electronic states", "method": {"name": "r²SCAN, with Löwdin's projections of the states", "program": "our DFT code", "known_error": "In our tests on 61 crystals, our DFT code and VASP agreed within 0.05 eV on a centre and 1 point on a share nine times in ten, but another choice of orbitals often changes a share by 10 to 60% of itself, and typically moves a centre by 0.1 eV, or by 0.3 for an early metal's d and 0.7 for a metal's p."}, "notes": ["Our DFT code projects the states on free atoms' orbitals, made orthogonal by Löwdin's method, and our own script averages over energy, so counts and shares are approximate.", "A shell's centre is the mean energy of the middle 80% of its filled states, over all its element's atoms, and its marks are the means around their 10% and 90% points. Its count includes its share of the bonds, so a formally empty shell has one too.", "What a shell has below the lowest energy that is counted, as in the 2s bands of N, O and F, is left out, so its count can be short.", "Energies are from the valence-band top, and states are counted down to −12 eV, or −17 for Rb 4p. A shell may have gaps between its marks, so its centre is a mean and needn't be a level. Weight in a distant band can pull a mark far out, and the centre too.", "The shares of the highest filled and the lowest empty state are means over any states that are degenerate with them. Those within 0.3 eV can differ, since a flatter band nearby can outweigh that state.", "The rest of the states lies in shells that aren't named, such as most elements' outer s, or in no orbital, as between the atoms. Most metals' empty p shells aren't projected on, so their neighbours' counts and shares take in part of that weight.", "These states are calculated without spin–orbit coupling, which would split Rb 4p and Ta 5d.", "The remaining notes are on the crystal's structure and ground state.", "In a wide-gap oxide of Ti, V, Nb, Ta, Mo or W, the gap in r²SCAN is typically 0 to 15% below the measured edge of absorption, by our tests."], "structure": {"cell": {"a": 8.865, "c": 3.931}, "sites": [["Rb", "3f", 0.4049, 0, 0], ["Ta", "3g", 0.755, 0, 0.5], ["B", "2d", "1/3", "2/3", 0.5], ["O", "3f", 0.7384, 0, 0], ["O", "3g", 0.1752, 0, 0.5], ["O", "6k", 0.1925, 0.6917, 0.5]], "relaxed_in": "r²SCAN", "starting_structure": "a calculated one from the Open Quantum Materials Database"}, "values": {"filled_shells": {"Rb 4p": {"electrons_per_atom": 6.0, "centre_eV": -8.44, "lower_mark_eV": -8.6, "upper_mark_eV": -7.6}, "Ta 5d": {"electrons_per_atom": 2.4, "centre_eV": -3.65, "lower_mark_eV": -6.2, "upper_mark_eV": -1.8}, "B 2p": {"electrons_per_atom": 1.1, "centre_eV": -4.42, "lower_mark_eV": -6.4, "upper_mark_eV": -2.3}, "O 2p": {"electrons_per_atom": 5.0, "centre_eV": -2.41, "lower_mark_eV": -5.8, "upper_mark_eV": -0.4}}, "shares_within_0.3_eV_of_the_valence_band_top_percent": {"O 2p": 98, "Ta 5d": 1, "the rest": 1}, "shares_within_0.3_eV_of_the_conduction_band_bottom_percent": {"Ta 5d": 89, "B 2p": 5, "O 2p": 5, "the rest": 1}, "shares_of_the_highest_filled_state_percent": {"O 2p": 99, "the rest": 1}, "shares_of_the_lowest_empty_state_percent": {"Ta 5d": 93, "B 2p": 6, "O 2p": 1}}, "ground_state": {"method": "r²SCAN", "program": "our DFT code", "energy_above_hull_meV_per_atom": 0, "magnetic_order": "none"}, "notes_on_the_results": {"notes": ["The highest energy at which Rb 4p holds most of the states is −8.19 eV, and the next band begins 1.00 eV above that."]}, "run_times": {"this_property": ["Our DFT code, r²SCAN single point with density of states (20 atoms, 112 k-points, 896-point k-mesh for the density of states): 60 s on 16 vCPUs (Intel Xeon)."]}}